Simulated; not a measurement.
{"formula": "EuSbO2I", "space_group": "Cmcm", "property": "magnetocrystalline anisotropy and orbital moments", "method": {"name": "r²SCAN with spin–orbit coupling, by second variation with a local stand-in for r²SCAN's exchange–correlation kernel in the spins' response, and then self-consistently", "program": "dft", "known_error": "On insulators of Gd and Eu in our tests, the results that passed our checks missed the measured anisotropy by up to 0.4 meV for each such atom."}, "notes": ["These values belong to the calculated collinear order, which may well not be the real one, and another order would have others.", "The finest k-mesh has 720 points, with 125 empty bands and a smearing of 0.05 eV.", "The remaining notes are on the crystal's structure and ground state.", "r²SCAN can make the volume of a compound of divalent Eu 5% too small.", "r²SCAN puts europium's filled 4f states too high, so the real gap may be much wider than r²SCAN's.", "The ground state's two gaps alone don't show whether spin–orbit coupling has inverted the bands.", "With spin–orbit coupling a gap in r²SCAN is usually too narrow, unless the bands are inverted, so it needn't be nearer the real one than the gap without.", "r²SCAN can choose the wrong magnetic order, or give one to a crystal that really has none."], "caution": "Some of these results are doubtful; see the notes after them.", "values": {}, "structure": {"cell": {"a": 5.788, "b": 13.616, "c": 5.554}, "sites": [["Eu", "4c", 0, 0.1003, 0.25], ["Sb", "4c", 0, 0.4313, 0.25], ["O", "8e", 0.2768, 0, 0], ["I", "4c", 0, 0.7555, 0.25]], "relaxed_in": "r²SCAN", "starting_structure": "a calculated one, made by putting other elements into a structure from the Materials Project or the Crystallography Open Database and relaxing it with the learned potential PET-OMat"}, "ground_state": {"method": "r²SCAN", "program": "dft", "energy_above_hull_meV_per_atom": 0, "magnetic_order": "ferromagnetic"}, "notes_on_the_results": {"notes": ["None of the figures below is given as a value, since it is an oxide, a chalcogenide or a halide of Eu with under 0.5 eV of gap in r²SCAN, which is often false, as semilocal functionals put Eu's filled f levels too high, and then spoils the anisotropy.", "Spin–orbit coupling is added to the collinear state by second variation, and then self-consistently. In r²SCAN the spin moments within atomic spheres are Eu 6.75 μB. The net spin moment gives μ₀M = 0.75 T. Without spin–orbit coupling, and on a rough k-mesh, the gap is about 0.4 eV. With the coupling, the narrowest in the self-consistent runs is 0.15 eV.", "The easiest direction comes out as b. Spins along a cost 0.0395 meV per magnetic atom more, and along c, the hardest, 0.0486. The barrier between the first two is K = 0.058 MJ/m³, to within about 0.024 from the k-points and their smearing.", "Orbital moments within atomic spheres, in second variation, with the spins along b and then along a, and positive where parallel to the atom's spin: Eu −0.037 and −0.036 μB.", "The remaining notes are on the crystal's structure and ground state.", "Going by its formulas, the lowest mixture of competing phases holds more trivalent Eu than the crystal does. r²SCAN binds that ion too weakly, and so puts the crystal too low against that mixture."]}, "run_times": {"this_property": ["r²SCAN single point with force-theorem magnetic anisotropy (10 atoms, 90 k-points, spin-polarised): 2.2 min on 4 vCPUs (Intel Xeon).", "r²SCAN single point with force-theorem magnetic anisotropy (10 atoms, 90 k-points, 720-point k-mesh for the non-self-consistent bands, spin-polarised): 77 s on 16 vCPUs (Intel Xeon).", "pymatgen, Ewald sums of magnetic dipoles: 1 s on 4 vCPUs (AMD EPYC).", "r²SCAN+SOC single point, 3 runs (10 atoms, 720 k-points): 4.3 to 6.6 min each on 16 vCPUs (Intel Xeon), summing to 15 min.", "Together these used 4.6 vCPU-hours."]}}